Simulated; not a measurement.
{"formula": "CdZnSe2", "space_group": "Cm", "property": "point defect", "of": {"defect": "Sm on Cd's site", "site": ["Cd", "2a", 0.2438, 0, 0.7335]}, "method": {"name": "HSE06 supercell at one k-point, with the atoms held where r²SCAN+rVV10 left them after a search in PBEsol, and corrected for its size, with the 4f electrons of Sm held in the core, as many as Sm³⁺ has", "program": "VASP 6.6.1, with our DFT code for the band gap and the permittivities, and pydefect 0.10.1 for the correction", "known_error": "This sort of defect wasn't checked systematically, but donors' levels deeper than 0.1 eV were 0.3 eV from measured ones on average, and anion vacancies' 0.5 eV; any level at which the 4f shell of Sm gains or loses an electron is missing, and so is any charge that needs one."}, "notes": ["Only the nearest neighbours are listed, so longer bonds may be left out.", "A shallow level's depth isn't the hybrid's own, since the model takes its mass and permittivity from the study in r²SCAN.", "The remaining notes are on the crystal's structure and ground state.", "The gap in r²SCAN+rVV10 is typically 20 to 30% too narrow, by our tests."], "caution": "Some of these results are doubtful; see the notes after them.", "structure": {"cell": {"a": 13.726, "b": 4.123, "c": 7.23, "beta": 99.62}, "sites": [["Cd", "2a", 0, 0, 0], ["Cd", "2a", 0.2438, 0, 0.7335], ["Zn", "2a", 0.4926, 0, 0.484], ["Zn", "2a", 0.7485, 0, 0.2447], ["Se", "2a", 0.1949, 0, 0.0709], ["Se", "2a", 0.4381, 0, 0.7878], ["Se", "2a", 0.6731, 0, 0.5285], ["Se", "2a", 0.9295, 0, 0.3179]], "relaxed_in": "r²SCAN+rVV10", "starting_structure": "a calculated one from the Alexandria database"}, "values": {"host_band_gap_eV": 1.85, "stable_charges": [1, 0], "transition_levels": [{"charges": "+1/0", "above_valence_band_eV": 1.83, "below_conduction_band_eV": 0.02, "kind": "shallow donor"}]}, "ground_state": {"method": "r²SCAN+rVV10", "program": "our DFT code", "energy_above_hull_meV_per_atom": 10, "magnetic_order": "none"}, "notes_on_the_results": {"notes": ["Charges from +1 to −1 were calculated, in a supercell of 48 atoms whose images lie 11.0 Å apart. There, at one mean-value k-point, away from Γ, VASP relaxed ten defect structures with PBEsol, and then, with r²SCAN+rVV10, the best at each charge that the defect held. A relaxation stops, often at its first step in the second functional, once it is predicted to gain under 4 meV more in the first or 8 meV in the second, and that gain is counted. One that runs out of steps may have up to 50 meV left. The size correction (after Kumagai and Oba) uses a static permittivity of 9.7 to 9.8 by axis. Of two sites it is on the one that is lowest at a charge of +1, by 0.01 eV in PBEsol. Its other charges were started only there, and on another site its levels may differ.", "VASP then ran HSE06 on two of the defect's structures and on the perfect cell, with the atoms held. Those are the states that were stable in r²SCAN or might become so, and the hybrid hasn't tested any other charge. The valence-band top is the perfect cell's highest level, moved by r²SCAN's step from its k-point to the true top, and the gap of 1.8 eV is HSE06's by our DFT code.", "As the Fermi level rises through the gap, the defect's charge goes from +1 to 0. (+1/0) is shallow: no deeper state of its electron was found, and a hydrogen-like model with a calculated band mass of 0.12 free-electron masses binds it by roughly 0.017 eV. No negative state was found to be stable in the gap.", "Counting from the valence-band top, the study from r²SCAN+rVV10's energies, in the same gap, has (+1/0) shallow, about 0.017 eV from the conduction-band bottom by a hydrogen-like model.", "At a charge of +1, it has 4 Se at 2.76 Å, where Cd had 4 Se at 2.63 Å.", "In HSE06 some of the charge is in a band at a charge of 0, so that state is left out.", "The 4f electrons of Sm are held in the core, so any band edge, level or trapping that they would bring is left out. At a charge of −1 the extra electrons spread widely from each of the search's usual starting structures that settled in PBEsol, whose conduction band lies too low. So four distorted starting structures were relaxed again at a k-point where that band lies 0.68 eV higher. The lowest structure that kept those electrons localised was relaxed in r²SCAN+rVV10 at the usual k-point, and kept them there too.", "These further numbers aren't settled. A state at a charge of 0 isn't counted, since some of the charge is in a band. If it is counted, then by HSE06's own states, at +1 and 0, (+1/0) lies 0.76 eV inside the conduction band. The energy of so spread an electron depends on the cell. At its one k-point, the perfect crystal's lowest empty level lies 1.04 eV above the conduction-band bottom, and the electron gains up to 0.11 eV by exchange with itself.", "The remaining notes are on the crystal's structure and ground state.", "Another structure of this formula, one built by analogy in space group I-42d, lies 5 meV per atom below the crystal."]}, "run_times": {"this_property": ["Our DFT code, r²SCAN single point, 2 runs (8 atoms): 9 s (48 k-points) and 24 s (200 k-points) on 4 vCPUs (AMD EPYC).", "Our DFT code, r²SCAN single point with band energies, 3 runs (8 atoms): from 8 s (48 k-points, bands at 5 k-points) to 26 s (48 k-points, bands at 108 k-points) on 4 vCPUs (AMD EPYC), summing to 51 s.", "Our DFT code, HSE06 single point (8 atoms, 80 k-points): 1.8 min on 16 vCPUs (AMD EPYC).", "Our DFT code, r²SCAN DFPT Γ-point phonons, permittivity and Born charges with their ground state (8 atoms, 128 k-points, 363-point k-mesh for the density and further k-points of its own for the field's response): 2.2 min on 16 vCPUs (AMD EPYC).", "pydefect, finite-size charge corrections, 11 runs: 2 to 3 s each on 4 vCPUs, summing to 24 s.", "Its runs, timed or not, include those on the perfect crystal, and the semilocal search for the defect's structures."]}}